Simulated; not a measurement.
{"formula": "Sb2Se", "space_group": "C2/m", "property": "Mössbauer parameters", "of": {"nucleus": "121Sb"}, "method": {"name": "r²SCAN+rVV10", "program": "dft", "known_error": "In our tests its isomer shifts missed 16 measured ones by 0.5 mm/s on average, and its quadrupole couplings missed 83 measured ones of various elements, three of them Sb's, by 10% in the median."}, "notes": ["The parameters are for atoms at rest. Velocities are for the γ ray of 37.13 keV. The coupling is eQVzz, for the ground level's tabulated quadrupole moment Q of −543 mb (Stone, IAEA, INDC(NDS)-0833, 2021). A site's number counts its element's sites in the structure's order.", "The isomer shift is against InSb, from the density at the nucleus by a straight line that is fitted to the measured shifts of 16 sites. In our tests that line put InSb itself at +0.47 mm/s, and not at zero. How well it ranks similar crystals hasn't been tested.", "Spin–orbit coupling is left out, which can move the gradients at and beside Sb. In our tests it moved some heavy elements' by next to nothing, and Bi's in Bi₂Se₃ by over half."], "caution": "The crystal's structure or ground state is in some doubt; see the notes after the results.", "structure": {"cell": {"a": 13.522, "b": 4.201, "c": 6.1, "beta": 97.49}, "sites": [["Sb", "2a", 0, 0, 0], ["Sb", "2c", 0, 0, 0.5], ["Sb", "4i", 0.3346, 0, 0.0046], ["Se", "4i", 0.3526, 0, 0.4387]], "relaxed_in": "r²SCAN+rVV10", "starting_structure": "a calculated one from the Alexandria database"}, "values": {"sites": {"Sb1": {"isomer_shift_mm_per_s": -2.21, "quadrupole_coupling_mm_per_s": -1.98, "Vzz_1e21_V_per_m2": 4.52, "asymmetry": 0.14, "Vzz_axis": "at 90° to its shortest bond (to Sb)"}, "Sb2": {"isomer_shift_mm_per_s": -5.76, "quadrupole_coupling_mm_per_s": 12.84, "Vzz_1e21_V_per_m2": -29.3, "asymmetry": 0.02, "Vzz_axis": "along c (towards a neighbouring Sb)"}, "Sb3": {"isomer_shift_mm_per_s": -3.22, "quadrupole_coupling_mm_per_s": -8.21, "Vzz_1e21_V_per_m2": 18.7, "asymmetry": 0.3, "Vzz_axis": "along c (towards a neighbouring Se)"}}, "mean_isomer_shift_mm_per_s": -3.6}, "ground_state": {"method": "r²SCAN+rVV10", "program": "dft", "energy_above_hull_meV_per_atom": 76, "magnetic_order": "none"}, "notes_on_the_results": {"notes": ["By Löwdin's projections, Sb1's valence shell holds 1.76 s and 3.23 p electrons, of which the p orbital along the axis of Vzz holds 1.05 electrons, and the two across it 1.09 each on average; Sb2's valence shell holds 1.88 s and 2.70 p electrons, of which the p orbital along the axis of Vzz holds 1.08 electrons, and the two across it 0.81 each on average; Sb3's valence shell holds 1.80 s and 2.99 p electrons, of which the p orbital along the axis of Vzz holds 0.85 electrons, and the two across it 1.07 each on average. These counts move charge from anions to cations, so they compare only between sites with like neighbours, and to about 0.03 electron. In our tests such counts followed large changes of a gradient, but not always those of about 10%. In a few test crystals an s electron was worth about −19 mm/s of shift, and a p electron +1.", "The remaining notes are on the crystal's structure and ground state.", "Another structure of this formula, one built by analogy with a form of Sb₂Te, in space group P-3m1, whose strongest bonds, judged by their lengths, form layers, lies 54 meV per atom below the crystal."]}, "run_times": {"this_property": ["r²SCAN+rVV10 single point with electric field gradients, 2 runs (6 atoms): 15 s (1,152 k-points) and 20 s (2,304 k-points) on 16 vCPUs.", "r²SCAN+rVV10 single point (6 atoms, 576 k-points): 14 s on 16 vCPUs (AMD EPYC).", "Together these used 13 vCPU-minutes."]}}